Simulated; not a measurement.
{"material": "amorphous Hf₀.₉Si₀.₁O₁.₄₅N₀.₃₆ on SiGe", "family": "amorphous insulators on silicon, germanium and other cubic channels", "design": {"channel": "SiGe", "host": "Hf", "guest": "Si", "share": 0.1, "nitrogen": 0.2}, "what": "one periodic stack of amorphous Hf₀.₉Si₀.₁O₁.₄₅N₀.₃₆ and SiGe(001), with two interfaces", "formula": "Hf38Ge44N18O73Si48", "method": "A stack is periodic, with two abrupt interfaces on SiGe(001), and has no native oxide, interlayer, hydrogen or fixed charge. The insulator has just enough extra anions to take the electrons of the faces' cut bonds. The channel is an unstrained, ordered cell of eight atoms, and not a random alloy. The insulator was melted and quenched between the faces by the learned potential PET-MAD, with every mass set to 25 u, under restraints that keep the channel whole, its back bonds free of anions, the anions apart and the film unpolarised. Then r²SCAN relaxed it for up to about eight steps at one k-point, with the channel's inner planes held, and lined up the two sides by the potentials at their atoms. The insulator's edges are medians over 6 cells of the glass alone, which PET-MAD quenched and r²SCAN relaxed. They are from PBE0 with 1/ε∞ of exact exchange, in one snapshot of PET-MAD's zero-point and 300 K vibrations. The channel's edges are HSE06's at r²SCAN's lattice, with the valence edge raised as spin–orbit coupling raises r²SCAN's. The code is our DFT code, but for the channel's lattice and spin–orbit shift and the glass's ε∞, which are VASP's.", "check_against_measurements": {"summary": "This method failed its check, against internal photoemission from one group on 12 channels and photoemission from seven groups on silicon. Between channels, a change in the insulator's conduction edge over the channel's valence edge was 0.68 eV off (root mean square), where 0.5 was allowed and predicting no change gives 0.70. A change of insulator was 0.69 eV off for electrons, against 0.64, and 0.87 for holes, against 0.92. Without silica, both were about twice as far off as predicting no change. Against internal photoemission, the conduction edges of insulators other than silica lay 0.5 eV too low on silicon, on average, and 0.5 eV too high on germanium. Barriers for holes were 0.7 eV too high on average, and Al₂O₃'s and HfO₂'s on silicon 0.9 to 2.3 eV too high. Nine of the alloy channels weren't compared, SiGe among them. The channel's gap, which the barrier for electrons subtracts, is unchecked, as are the density, the permittivity and the bonds.", "properties": {}}, "caveats": ["The potential feels no long-range field, and it sets where the ions near the interface end up, and so the interface's dipole. Melting eight pairs again in r²SCAN moved their mean barriers by up to 0.7 eV, and the standard errors leave that out.", "A stack has a gap if r²SCAN gives it over 0.3 eV at its one k-point. The others are averaged in, and the mean is unsound if they are the majority.", "By our own rule, a cell is partly crystallised if its cations' strongest Bragg peak is over half a perfect crystal's. Glassy ones have 0.15 to 0.4 of it, and some lie between.", "The hybrid's gaps of these glasses can miss those of real films by about 2 eV either way. Silica's is 9.9 eV against a measured 8.9 (Afanas'ev and Stesmans, 2000)."], "this_stack": {"electron_barrier_ev": 1.282, "hole_barrier_ev": 2.779, "r2scan_gap_at_one_k_point_ev": 1.068}, "mean_of_all_stacks": {"electron_barrier_ev": 1.6, "hole_barrier_ev": 2.46, "percent_with_a_gap": 90.0}, "partly_crystallised": false, "strongest_bragg_peak_of_the_cations": 0.229, "mean_atom_of_the_channel_faces": {"bonds_to_insulator_anions": 2.0, "bonds_to_insulator_cations": 0.062, "bonds_along_the_face": 0.0, "share_with_under_four_bonds": 0.0}, "largest_force_left_ev_angstrom": 0.053, "quench_ps": 14.1, "structure_from_learned_potential": {"lattice_angstrom": [[11.106, 0.0, 0.0], [0.0, 11.106, 0.0], [0.0, 0.0, 29.932]], "sites_fractional": [["Si", 0.9843, 0.9887, 0.4561], ["Ge", 0.2701, 0.2847, 0.482], ["Si", 0.9732, 0.486, 0.4638], ["Ge", 0.2775, 0.7749, 0.4647], ["Si", 0.479, 0.9852, 0.4606], ["Ge", 0.7775, 0.2884, 0.4682], ["Si", 0.4836, 0.4733, 0.4659], ["Ge", 0.7675, 0.7727, 0.4541], ["Si", 0.122, 0.3733, 0.4244], ["Ge", 0.3663, 0.1355, 0.4229], ["Si", 0.1232, 0.8724, 0.4166], ["Ge", 0.3858, 0.6213, 0.4192], ["Si", 0.6174, 0.3681, 0.419], ["Ge", 0.8733, 0.1337, 0.4171], ["Si", 0.6155, 0.8814, 0.4136], ["Ge", 0.8775, 0.6187, 0.4128], ["Si", 0.0076, 0.2522, 0.3729], ["Ge", 0.2465, 0.0058, 0.3726], ["Si", 0.0049, 0.7466, 0.3701], ["Ge", 0.2439, 0.4998, 0.3746], ["Si", 0.4993, 0.2436, 0.3727], ["Ge", 0.7457, 0.0063, 0.3705], ["Si", 0.5024, 0.7471, 0.3704], ["Ge", 0.7387, 0.4968, 0.371], ["Si", 0.1223, 0.125, 0.3247], ["Ge", 0.3778, 0.375, 0.3247], ["Si", 0.1223, 0.625, 0.3247], ["Ge", 0.3778, 0.875, 0.3247], ["Si", 0.6223, 0.125, 0.3247], ["Ge", 0.8778, 0.375, 0.3247], ["Si", 0.6223, 0.625, 0.3247], ["Ge", 0.8778, 0.875, 0.3247], ["Si", 0.0027, 0.0, 0.2783], ["Ge", 0.2472, 0.25, 0.2783], ["Si", 0.0027, 0.5, 0.2783], ["Ge", 0.2472, 0.75, 0.2783], ["Si", 0.5027, 0.0, 0.2783], ["Ge", 0.7472, 0.25, 0.2783], ["Si", 0.5027, 0.5, 0.2783], ["Ge", 0.7472, 0.75, 0.2783], ["Si", 0.1223, 0.375, 0.2319], ["Ge", 0.3778, 0.125, 0.2319], ["Si", 0.1223, 0.875, 0.2319], ["Ge", 0.3778, 0.625, 0.2319], ["Si", 0.6223, 0.375, 0.2319], ["Ge", 0.8778, 0.125, 0.2319], ["Si", 0.6223, 0.875, 0.2319], ["Ge", 0.8778, 0.625, 0.2319], ["Si", 0.0027, 0.25, 0.1855], ["Ge", 0.2472, 0.0, 0.1855], ["Si", 0.0027, 0.75, 0.1855], ["Ge", 0.2472, 0.5, 0.1855], ["Si", 0.5027, 0.25, 0.1855], ["Ge", 0.7472, 0.0, 0.1855], ["Si", 0.5027, 0.75, 0.1855], ["Ge", 0.7472, 0.5, 0.1855], ["Si", 0.1223, 0.125, 0.1391], ["Ge", 0.3778, 0.375, 0.1391], ["Si", 0.1223, 0.625, 0.1391], ["Ge", 0.3778, 0.875, 0.1391], ["Si", 0.6223, 0.125, 0.1391], ["Ge", 0.8778, 0.375, 0.1391], ["Si", 0.6223, 0.625, 0.1391], ["Ge", 0.8778, 0.875, 0.1391], ["Si", 0.0132, 0.9892, 0.0937], ["Ge", 0.2484, 0.2479, 0.0914], ["Si", 0.9976, 0.5029, 0.0919], ["Ge", 0.255, 0.7443, 0.0917], ["Si", 0.5015, 0.9985, 0.0921], ["Ge", 0.7539, 0.2453, 0.0911], ["Si", 0.5103, 0.4925, 0.0924], ["Ge", 0.7509, 0.7484, 0.0911], ["Si", 0.1026, 0.3604, 0.0485], ["Ge", 0.3854, 0.1266, 0.0441], ["Si", 0.1407, 0.8774, 0.0445], ["Ge", 0.3794, 0.6066, 0.0465], ["Si", 0.6347, 0.3761, 0.0431], ["Ge", 0.8855, 0.1059, 0.0494], ["Si", 0.6133, 0.8635, 0.0463], ["Ge", 0.89, 0.6382, 0.041], ["Si", 0.0104, 0.2111, 0.9993], ["Ge", 0.2458, 0.0223, 0.9925], ["Si", 0.0489, 0.7392, 0.9958], ["Ge", 0.2186, 0.496, 0.0051], ["Si", 0.5321, 0.2308, 0.0001], ["Ge", 0.733, 0.0039, 0.0037], ["Si", 0.5193, 0.7129, 0.0022], ["Ge", 0.7517, 0.5221, 0.9932], ["O", 0.3709, 0.2821, 0.7762], ["Si", 0.1145, 0.6321, 0.5353], ["O", 0.4729, 0.9929, 0.569], ["O", 0.1255, 0.1307, 0.983], ["O", 0.2824, 0.9995, 0.7292], ["O", 0.4593, 0.6777, 0.8343], ["O", 0.8317, 0.8091, 0.7578], ["O", 0.5031, 0.833, 0.6398], ["O", 0.7466, 0.7584, 0.5952], ["O", 0.4905, 0.2185, 0.5902], ["O", 0.2653, 0.7181, 0.8851], ["N", 0.8821, 0.3957, 0.4944], ["Hf", 0.1575, 0.683, 0.7411], ["N", 0.7951, 0.5272, 0.5756], ["Si", 0.3139, 0.6055, 0.6629], ["O", 0.6435, 0.9016, 0.8117], ["O", 0.5959, 0.5436, 0.7719], ["Hf", 0.8352, 0.3514, 0.5701], ["O", 0.0576, 0.8588, 0.7665], ["Hf", 0.5198, 0.6815, 0.9023], ["Hf", 0.1454, 0.3479, 0.5889], ["O", 0.2326, 0.7174, 0.5218], ["O", 0.3329, 0.218, 0.8777], ["Hf", 0.2185, 0.1291, 0.6836], ["N", 0.9956, 0.5597, 0.7375], ["O", 0.9681, 0.5374, 0.8724], ["N", 0.3738, 0.4117, 0.4991], ["Hf", 0.7709, 0.2081, 0.8191], ["Hf", 0.748, 0.1577, 0.9279], ["Hf", 0.213, 0.2701, 0.8275], ["O", 0.1788, 0.1714, 0.6185], ["Hf", 0.4114, 0.9095, 0.6935], ["Hf", 0.377, 0.5272, 0.5594], ["O", 0.4292, 0.519, 0.6803], ["O", 0.336, 0.7243, 0.6965], ["Hf", 0.8105, 0.6293, 0.8754], ["O", 0.7319, 0.0004, 0.5679], ["O", 0.6539, 0.1363, 0.7734], ["O", 0.9055, 0.293, 0.7879], ["O", 0.8739, 0.2679, 0.6952], ["O", 0.6422, 0.665, 0.6988], ["Hf", 0.9313, 0.9125, 0.815], ["O", 0.0208, 0.6928, 0.5701], ["N", 0.7087, 0.3097, 0.6218], ["O", 0.3097, 0.6555, 0.6126], ["O", 0.6479, 0.5515, 0.8617], ["N", 0.3581, 0.9991, 0.8294], ["Hf", 0.6956, 0.7943, 0.6572], ["O", 0.0436, 0.5961, 0.4904], ["N", 0.9199, 0.2515, 0.9568], ["Hf", 0.9951, 0.1735, 0.7445], ["N", 0.2311, 0.2232, 0.5384], ["O", 0.4572, 0.5227, 0.918], ["Hf", 0.9118, 0.6124, 0.6148], ["Hf", 0.4605, 0.8512, 0.8141], ["O", 0.1786, 0.5071, 0.553], ["O", 0.0637, 0.3267, 0.861], ["Si", 0.6771, 0.4908, 0.8126], ["O", 0.128, 0.6194, 0.986], ["O", 0.8038, 0.473, 0.6883], ["O", 0.8843, 0.8964, 0.48], ["Hf", 0.6903, 0.9683, 0.7505], ["O", 0.8029, 0.2908, 0.8801], ["Hf", 0.6135, 0.1187, 0.5528], ["O", 0.4724, 0.7037, 0.5544], ["Hf", 0.5037, 0.2115, 0.7375], ["N", 0.0058, 0.4502, 0.6231], ["O", 0.8541, 0.7994, 0.8554], ["O", 0.4546, 0.7616, 0.9578], ["O", 0.0983, 0.7786, 0.6902], ["O", 0.1546, 0.3927, 0.7814], ["O", 0.0444, 0.808, 0.9474], ["Hf", 0.6529, 0.6247, 0.5512], ["O", 0.5709, 0.5334, 0.5031], ["O", 0.1994, 0.5367, 0.6871], ["O", 0.5318, 0.0356, 0.7151], ["Hf", 0.9413, 0.3739, 0.9082], ["Hf", 0.956, 0.8754, 0.7061], ["Hf", 0.336, 0.1169, 0.5842], ["Hf", 0.8322, 0.8689, 0.5491], ["O", 0.0934, 0.9191, 0.8496], ["N", 0.6115, 0.0948, 0.8872], ["O", 0.9754, 0.9474, 0.5761], ["O", 0.8688, 0.0367, 0.7628], ["O", 0.3878, 0.8857, 0.4853], ["N", 0.124, 0.2854, 0.7047], ["Si", 0.7515, 0.3351, 0.675], ["Hf", 0.2852, 0.6085, 0.8321], ["O", 0.7586, 0.9396, 0.6874], ["O", 0.0465, 0.0436, 0.6968], ["O", 0.3276, 0.5565, 0.7621], ["N", 0.1238, 0.132, 0.791], ["O", 0.2879, 0.786, 0.7854], ["O", 0.8178, 0.5114, 0.9367], ["Hf", 0.0809, 0.0783, 0.558], ["O", 0.8325, 0.0424, 0.8502], ["O", 0.5298, 0.4939, 0.5931], ["O", 0.509, 0.8732, 0.8811], ["O", 0.4653, 0.2715, 0.9542], ["Hf", 0.1747, 0.8572, 0.9055], ["N", 0.8666, 0.7219, 0.672], ["Hf", 0.4224, 0.0581, 0.8898], ["O", 0.6158, 0.3204, 0.7003], ["Hf", 0.9989, 0.4807, 0.8065], ["O", 0.0566, 0.0625, 0.4939], ["O", 0.5627, 0.0695, 0.4927], ["O", 0.6253, 0.6225, 0.9829], ["Hf", 0.817, 0.6239, 0.7331], ["O", 0.7835, 0.9814, 0.9428], ["O", 0.1166, 0.6255, 0.8079], ["Hf", 0.5058, 0.3545, 0.6359], ["Hf", 0.3616, 0.3789, 0.9152], ["O", 0.7237, 0.2491, 0.5261], ["O", 0.3349, 0.0115, 0.6451], ["O", 0.3226, 0.3983, 0.6068], ["Hf", 0.9983, 0.4201, 0.6899], ["O", 0.2261, 0.4169, 0.9533], ["N", 0.8173, 0.5529, 0.8037], ["O", 0.657, 0.3478, 0.811], ["O", 0.2391, 0.9675, 0.5659], ["Hf", 0.3879, 0.8396, 0.5823], ["Hf", 0.6948, 0.9221, 0.8799], ["Hf", 0.277, 0.3859, 0.729], ["O", 0.2915, 0.4407, 0.8542], ["N", 0.3773, 0.255, 0.6877], ["Hf", 0.4868, 0.6347, 0.7349], ["O", 0.5143, 0.8197, 0.7459], ["N", 0.6517, 0.1436, 0.9859], ["Hf", 0.2076, 0.967, 0.7921], ["N", 0.289, 0.9816, 0.9345], ["O", 0.6896, 0.7465, 0.9077], ["O", 0.9913, 0.2431, 0.5705], ["N", 0.7334, 0.742, 0.5104]]}, "structure_after_r2scan": {"lattice_angstrom": [[11.106, 0.0, 0.0], [0.0, 11.106, 0.0], [0.0, 0.0, 29.932]], "sites_fractional": [["Si", 0.9843, 0.9889, 0.457], ["Ge", 0.2707, 0.2895, 0.4826], ["Si", 0.97, 0.4872, 0.4633], ["Ge", 0.275, 0.7764, 0.4651], ["Si", 0.4792, 0.9841, 0.4607], ["Ge", 0.775, 0.2877, 0.4677], ["Si", 0.4859, 0.4754, 0.4657], ["Ge", 0.7643, 0.7736, 0.4547], ["Si", 0.1214, 0.3751, 0.4254], ["Ge", 0.3672, 0.1373, 0.4241], ["Si", 0.122, 0.8728, 0.4168], ["Ge", 0.3857, 0.6242, 0.4203], ["Si", 0.6151, 0.3659, 0.4187], ["Ge", 0.8734, 0.1341, 0.4179], ["Si", 0.6155, 0.8809, 0.4137], ["Ge", 0.8745, 0.6217, 0.4131], ["Si", 0.0078, 0.253, 0.373], ["Ge", 0.2474, 0.0061, 0.3729], ["Si", 0.004, 0.7465, 0.3698], ["Ge", 0.2444, 0.4999, 0.3747], ["Si", 0.4987, 0.2424, 0.3719], ["Ge", 0.7464, 0.0065, 0.3705], ["Si", 0.5019, 0.7478, 0.3701], ["Ge", 0.738, 0.496, 0.3708], ["Si", 0.1223, 0.125, 0.3247], ["Ge", 0.3778, 0.375, 0.3247], ["Si", 0.1223, 0.625, 0.3247], ["Ge", 0.3778, 0.875, 0.3247], ["Si", 0.6223, 0.125, 0.3247], ["Ge", 0.8778, 0.375, 0.3247], ["Si", 0.6223, 0.625, 0.3247], ["Ge", 0.8778, 0.875, 0.3247], ["Si", 0.0027, 0.0, 0.2783], ["Ge", 0.2472, 0.25, 0.2783], ["Si", 0.0027, 0.5, 0.2783], ["Ge", 0.2472, 0.75, 0.2783], ["Si", 0.5027, 0.0, 0.2783], ["Ge", 0.7472, 0.25, 0.2783], ["Si", 0.5027, 0.5, 0.2783], ["Ge", 0.7472, 0.75, 0.2783], ["Si", 0.1223, 0.375, 0.2319], ["Ge", 0.3778, 0.125, 0.2319], ["Si", 0.1223, 0.875, 0.2319], ["Ge", 0.3778, 0.625, 0.2319], ["Si", 0.6223, 0.375, 0.2319], ["Ge", 0.8778, 0.125, 0.2319], ["Si", 0.6223, 0.875, 0.2319], ["Ge", 0.8778, 0.625, 0.2319], ["Si", 0.0027, 0.25, 0.1855], ["Ge", 0.2472, 0.0, 0.1855], ["Si", 0.0027, 0.75, 0.1855], ["Ge", 0.2472, 0.5, 0.1855], ["Si", 0.5027, 0.25, 0.1855], ["Ge", 0.7472, 0.0, 0.1855], ["Si", 0.5027, 0.75, 0.1855], ["Ge", 0.7472, 0.5, 0.1855], ["Si", 0.1223, 0.125, 0.1391], ["Ge", 0.3778, 0.375, 0.1391], ["Si", 0.1223, 0.625, 0.1391], ["Ge", 0.3778, 0.875, 0.1391], ["Si", 0.6223, 0.125, 0.1391], ["Ge", 0.8778, 0.375, 0.1391], ["Si", 0.6223, 0.625, 0.1391], ["Ge", 0.8778, 0.875, 0.1391], ["Si", 0.0101, 0.9923, 0.0934], ["Ge", 0.2459, 0.2499, 0.0921], ["Si", 0.9965, 0.5049, 0.0919], ["Ge", 0.2529, 0.747, 0.0919], ["Si", 0.4984, 0.0021, 0.0922], ["Ge", 0.7502, 0.2482, 0.0912], ["Si", 0.5073, 0.4963, 0.0926], ["Ge", 0.7502, 0.7504, 0.0915], ["Si", 0.1021, 0.3631, 0.0486], ["Ge", 0.382, 0.1319, 0.0439], ["Si", 0.1405, 0.8821, 0.0443], ["Ge", 0.3778, 0.6115, 0.0462], ["Si", 0.6308, 0.3802, 0.0431], ["Ge", 0.8826, 0.1109, 0.0489], ["Si", 0.6121, 0.8676, 0.0473], ["Ge", 0.8896, 0.6426, 0.0408], ["Si", 0.0091, 0.2169, 0.9995], ["Ge", 0.2442, 0.0278, 0.9921], ["Si", 0.0499, 0.7435, 0.9964], ["Ge", 0.2176, 0.4991, 0.0059], ["Si", 0.5257, 0.239, 0.0001], ["Ge", 0.7274, 0.0102, 0.0044], ["Si", 0.5175, 0.7204, 0.0029], ["Ge", 0.7471, 0.5284, 0.9951], ["O", 0.3643, 0.2895, 0.7763], ["Si", 0.1084, 0.6351, 0.5358], ["O", 0.4681, 0.9949, 0.5683], ["O", 0.1222, 0.1345, 0.9834], ["O", 0.2733, 0.0013, 0.7288], ["O", 0.463, 0.6898, 0.8329], ["O", 0.8247, 0.8084, 0.7587], ["O", 0.4911, 0.8404, 0.6378], ["O", 0.7477, 0.7525, 0.5948], ["O", 0.4933, 0.2181, 0.5909], ["O", 0.2788, 0.733, 0.885], ["N", 0.8779, 0.3965, 0.4937], ["Hf", 0.1464, 0.6974, 0.7405], ["N", 0.7936, 0.5259, 0.5752], ["Si", 0.3085, 0.6171, 0.664], ["O", 0.64, 0.9116, 0.8114], ["O", 0.6161, 0.5667, 0.7691], ["Hf", 0.8322, 0.3505, 0.5684], ["O", 0.0547, 0.8627, 0.7658], ["Hf", 0.5114, 0.6954, 0.9021], ["Hf", 0.1405, 0.3521, 0.5908], ["O", 0.2253, 0.7229, 0.5225], ["O", 0.3297, 0.2301, 0.8764], ["Hf", 0.2026, 0.1324, 0.6842], ["N", 0.9897, 0.5729, 0.7392], ["O", 0.9687, 0.5531, 0.8764], ["N", 0.3746, 0.419, 0.4998], ["Hf", 0.7412, 0.2135, 0.8261], ["Hf", 0.7473, 0.1701, 0.931], ["Hf", 0.2093, 0.2808, 0.8251], ["O", 0.1737, 0.1757, 0.6183], ["Hf", 0.4068, 0.921, 0.6926], ["Hf", 0.3708, 0.528, 0.5605], ["O", 0.4222, 0.5294, 0.6809], ["O", 0.3293, 0.7348, 0.6979], ["Hf", 0.8053, 0.6357, 0.8777], ["O", 0.7271, 0.9927, 0.5707], ["O", 0.6537, 0.1427, 0.7722], ["O", 0.8853, 0.2759, 0.7918], ["O", 0.8741, 0.2793, 0.6971], ["O", 0.6311, 0.6724, 0.6947], ["Hf", 0.928, 0.914, 0.8145], ["O", 0.0117, 0.6956, 0.5699], ["N", 0.7098, 0.3128, 0.6225], ["O", 0.3043, 0.6626, 0.6131], ["O", 0.6425, 0.5625, 0.8616], ["N", 0.3559, 0.0132, 0.8288], ["Hf", 0.6902, 0.8001, 0.6549], ["O", 0.0392, 0.5964, 0.491], ["N", 0.92, 0.2594, 0.9567], ["Hf", 0.9793, 0.1799, 0.7474], ["N", 0.2318, 0.2258, 0.5386], ["O", 0.4523, 0.5355, 0.9185], ["Hf", 0.9037, 0.6141, 0.6161], ["Hf", 0.4578, 0.8636, 0.814], ["O", 0.1735, 0.5115, 0.5541], ["O", 0.057, 0.3436, 0.8583], ["Si", 0.6757, 0.5012, 0.8132], ["O", 0.1288, 0.6236, 0.9869], ["O", 0.8046, 0.4837, 0.6861], ["O", 0.8838, 0.8978, 0.481], ["Hf", 0.6829, 0.9748, 0.7497], ["O", 0.7972, 0.3046, 0.8829], ["Hf", 0.6127, 0.113, 0.5535], ["O", 0.4673, 0.6996, 0.5525], ["Hf", 0.5024, 0.2226, 0.7379], ["N", 0.007, 0.4577, 0.6246], ["O", 0.8485, 0.8044, 0.8557], ["O", 0.4538, 0.7732, 0.959], ["O", 0.0891, 0.7881, 0.6892], ["O", 0.1501, 0.4039, 0.7802], ["O", 0.0471, 0.811, 0.9475], ["Hf", 0.6505, 0.622, 0.5502], ["O", 0.5855, 0.5298, 0.4996], ["O", 0.1943, 0.5476, 0.6886], ["O", 0.5251, 0.0466, 0.7155], ["Hf", 0.9389, 0.3849, 0.9085], ["Hf", 0.9445, 0.8846, 0.7061], ["Hf", 0.3359, 0.121, 0.5851], ["Hf", 0.834, 0.8662, 0.5498], ["O", 0.0912, 0.9221, 0.8495], ["N", 0.6202, 0.1159, 0.8819], ["O", 0.972, 0.9546, 0.5768], ["O", 0.8709, 0.0273, 0.7581], ["O", 0.3852, 0.8874, 0.4867], ["N", 0.1238, 0.2946, 0.7046], ["Si", 0.7525, 0.3439, 0.6753], ["Hf", 0.2889, 0.6197, 0.8306], ["O", 0.7492, 0.9447, 0.6867], ["O", 0.0389, 0.0521, 0.6952], ["O", 0.3361, 0.5608, 0.7641], ["N", 0.1201, 0.1406, 0.7902], ["O", 0.2876, 0.7963, 0.7866], ["O", 0.8129, 0.5182, 0.9385], ["Hf", 0.0803, 0.0816, 0.5587], ["O", 0.8313, 0.0446, 0.8468], ["O", 0.5276, 0.4953, 0.5922], ["O", 0.5083, 0.8923, 0.8813], ["O", 0.4623, 0.2792, 0.9534], ["Hf", 0.1757, 0.8648, 0.9052], ["N", 0.8575, 0.7297, 0.6729], ["Hf", 0.4216, 0.0725, 0.8885], ["O", 0.6181, 0.3301, 0.701], ["Hf", 0.0038, 0.4962, 0.81], ["O", 0.0577, 0.0616, 0.4947], ["O", 0.566, 0.0639, 0.4931], ["O", 0.6238, 0.6307, 0.9843], ["Hf", 0.8068, 0.6299, 0.7346], ["O", 0.7776, 0.9919, 0.9423], ["O", 0.1177, 0.6389, 0.8098], ["Hf", 0.5079, 0.3554, 0.6356], ["Hf", 0.359, 0.3898, 0.9142], ["O", 0.723, 0.2428, 0.5257], ["O", 0.335, 0.0327, 0.6474], ["O", 0.32, 0.3989, 0.6069], ["Hf", 0.0007, 0.4316, 0.6915], ["O", 0.2252, 0.4221, 0.9535], ["N", 0.8204, 0.5518, 0.8074], ["O", 0.6392, 0.3608, 0.811], ["O", 0.2368, 0.969, 0.5685], ["Hf", 0.3821, 0.8391, 0.5789], ["Hf", 0.6968, 0.931, 0.8791], ["Hf", 0.2795, 0.3948, 0.7271], ["O", 0.2863, 0.4534, 0.8543], ["N", 0.3828, 0.27, 0.688], ["Hf", 0.4854, 0.6458, 0.7348], ["O", 0.5125, 0.8314, 0.7454], ["N", 0.6428, 0.1477, 0.9861], ["Hf", 0.2036, 0.9762, 0.7925], ["N", 0.2871, 0.993, 0.933], ["O", 0.683, 0.7566, 0.9076], ["O", 0.9907, 0.2491, 0.5701], ["N", 0.7305, 0.7448, 0.511]]}, "definitions": "The barrier for holes is the channel's valence edge less the insulator's, and that for electrons is the insulator's conduction edge less the channel's. By our own rule, the glass's valence edge passes over one filled level for every 20 anions, which in oxides usually puts it 0.2 to 0.7 eV under the highest, and with nitrogen can put it further. Its conduction edge passes over up to as many empty levels that are spread over fewer than ten atoms.", "run_times": ["r²SCAN and HSE06 on the channel's crystal in our DFT code (8 atoms): 40 s on 16 vCPUs (AMD EPYC).", "melt, quench and vibrations of the glass with PET-MAD, 6 runs (107 atoms): 871 to 2,624 s each on 4 vCPUs (AMD EPYC, Intel Xeon).", "r²SCAN relaxation of the glass in our DFT code, 6 runs (107 atoms): 244 to 1,054 s each on 16 vCPUs (AMD EPYC, Intel Xeon).", "levels of the glass in our DFT code, once with HSE06 and twice with dielectric-dependent PBE0, 6 runs (107 atoms): 476 to 722 s each on 16 vCPUs (AMD EPYC, Intel Xeon).", "melt and quench of the insulator on the channel with PET-MAD, 10 runs (221 atoms): 523 to 1,622 s each on 16 vCPUs (AMD EPYC, Intel Xeon).", "r²SCAN relaxation of the stack in our DFT code, 10 runs (221 atoms): 189 to 489 s each on 16 vCPUs (AMD EPYC)."]}